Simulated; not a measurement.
{"formula": "V5SiC2", "space_group": "I4/mcm", "property": "plasma frequency and Fermi velocity", "method": {"name": "r²SCAN", "program": "The DFT code and BoltzTraP2 26.3.1", "known_error": "In our tests on 28 metals, its plasma frequencies missed the measured ones by 13% in the median and were mostly too high, most of all in the magnets Fe and FeSn, at 1.7 and 2.6 times the measured."}, "notes": ["BoltzTraP2 interpolated the bands from 301 irreducible k-points. The sums over the Fermi surface are at 300 K, without spin–orbit coupling. The plasma frequency is Drude's, unscreened. All electrons are taken to have one mean free path λ, which isn't calculated. Correlations that make electrons heavier are left out."], "values": {"plasma_frequency_eV": 3.35, "rms_fermi_velocity_1e5_m_per_s": 3.44, "resistivity_times_mean_free_path_1e-16_ohm_m2": 15.8, "lowest_plasma_frequency_eV": 3.12, "highest_plasma_frequency_eV": 3.77, "resistivity_times_mean_free_path_along_best_axis_1e-16_ohm_m2": 13.3, "resistivity_times_mean_free_path_along_worst_axis_1e-16_ohm_m2": 17.4}, "structure": {"cell": {"a": 5.7, "c": 10.436}, "sites": [["V", "4c", 0, 0, 0], ["V", "16l", 0.1565, 0.6565, 0.1333], ["Si", "4a", 0, 0, 0.25], ["C", "8h", 0.3537, 0.8537, 0]], "relaxed_in": "r²SCAN", "starting_structure": "a calculated one from the Open Quantum Materials Database"}, "ground_state": {"method": "r²SCAN", "program": "dft", "energy_above_hull_meV_per_atom": 16, "magnetic_order": "none"}, "notes_on_the_results": {"notes": ["The plasma frequency is 3.12 eV in the ab plane and 3.77 along c, with a root mean square of 3.35.", "The resistivity times λ is 17.4 × 10⁻¹⁶ Ω m² in the ab plane and 13.3 along c, with a harmonic mean of 15.8."]}, "run_times": {"this_property": ["r²SCAN single point with band energies (16 atoms, 245 k-points, bands at 50 k-points): 20 s on 4 vCPUs (AMD EPYC).", "r²SCAN single point with band energies, 4 runs (16 atoms, 245 k-points): from 9 s (bands at 153 k-points) to 15 s (bands at 320 k-points) on 16 vCPUs (AMD EPYC), summing to 52 s.", "BoltzTraP2, band interpolation and Boltzmann transport, 3 runs (16 atoms, 8 bands): from 3 s (50 irreducible k-points) to 4 s (301 irreducible k-points) on 4 vCPUs (Intel Xeon), summing to 10 s.", "Together these used 16 vCPU-minutes."]}}